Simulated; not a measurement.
{"formula": "Hf2CoPd", "space_group": "C2/m", "property": "orbital make-up of the electronic states", "method": {"name": "r²SCAN, with Löwdin's projections of the states", "program": "our DFT code", "known_error": "In our tests on 61 crystals, our DFT code and VASP agreed within 0.05 eV on a centre and 1 point on a share nine times in ten, but another choice of orbitals often changes a share by 10 to 60% of itself, and typically moves a centre by 0.1 eV, or by 0.3 for an early metal's d and 0.7 for a metal's p."}, "notes": ["Our DFT code projects the states on free atoms' orbitals, made orthogonal by Löwdin's method, and our own script averages over energy, so counts and shares are approximate.", "A shell's centre is the mean energy of the middle 80% of its filled states, over all its element's atoms, and its marks are the means around their 10% and 90% points. Its count includes its share of the bonds, so a formally empty shell has one too.", "Energies are from the Fermi level, and states are counted down to −12 eV, or −17 for Hf 5d. A shell may have gaps between its marks, so its centre is a mean and needn't be a level. Weight in a distant band can pull a mark far out, and the centre too.", "Densities of states are of both spins, and are converged to about 5%, except beside narrow peaks and in dips. Those at the Fermi level are averaged over about 0.1 eV, so beside a steep edge they take in its tail.", "The rest of the states lies in shells that aren't named, such as most elements' outer s, or in no orbital, as between the atoms. Most metals' empty p shells aren't projected on, so their neighbours' counts and shares take in part of that weight.", "These states are calculated without spin–orbit coupling, which would split Hf 5d.", "The remaining notes are on the crystal's structure and ground state.", "r²SCAN puts the magnetic metals Cr, Fe and Co too low in energy beside many of their compounds, so one that has been made can seem unstable, most of all where that element is among its competing phases.", "r²SCAN can give a metal moments that are too large, or that the real one lacks, and can choose the wrong order."], "structure": {"cell": {"a": 13.02, "b": 3.167, "c": 8.647, "beta": 130.12}, "sites": [["Hf", "4i", 0.1332, 0, 0.2408], ["Hf", "4i", 0.1485, 0, 0.7891], ["Co", "4i", 0.4124, 0, 0.0367], ["Pd", "4i", 0.4097, 0, 0.5387]], "relaxed_in": "r²SCAN", "starting_structure": "a calculated one from the Open Quantum Materials Database"}, "values": {"filled_shells": {"Hf 5d": {"electrons_per_atom": 3.0, "centre_eV": -2.4, "lower_mark_eV": -4.7, "upper_mark_eV": -0.4}, "Co 3d": {"electrons_per_atom": 7.8, "centre_eV": -2.08, "lower_mark_eV": -3.4, "upper_mark_eV": -1.1}, "Pd 4d": {"electrons_per_atom": 9.2, "centre_eV": -3.85, "lower_mark_eV": -4.9, "upper_mark_eV": -2.3}}, "states_at_the_fermi_level_per_eV_per_atom": 0.44, "mean_states_per_eV_per_atom_in_ranges_from_the_fermi_level": {"−1.5 to 0 eV": 0.81, "−0.3 to 0 eV": 0.69, "0 to 0.3 eV": 0.4, "0 to 1.5 eV": 0.72}, "shares_at_the_fermi_level_percent": {"Hf 5d": 60, "Co 3d": 14, "Pd 4d": 5, "the rest": 22}, "states_at_the_fermi_level_per_eV_per_atom_of_its_element": {"Hf 5d": 0.52, "Co 3d": 0.24, "Pd 4d": 0.086}}, "ground_state": {"method": "r²SCAN", "program": "our DFT code", "energy_above_hull_meV_per_atom": 18, "magnetic_order": "antiferromagnetic"}, "notes_on_the_results": {"notes": ["Within 1.5 eV of the Fermi level the density of states, per eV and atom and averaged over about 0.1 eV, is highest (1.66) at the lower end of that range. Within 1.5 eV of the Fermi level it is lowest (0.37) at +0.10 eV."]}, "run_times": {"this_property": ["Our DFT code, r²SCAN single point with density of states, 2 runs (8 atoms, 12×12×12 k-mesh, 22×22×22 k-mesh for the density of states, spin-polarised): 16 to 23 min each on 16 vCPUs (AMD EPYC)."]}}